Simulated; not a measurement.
{"formula": "La4Bi2SbSe", "space_group": "P2/m", "property": "orbital make-up of the electronic states", "method": {"name": "r²SCAN+rVV10, with Löwdin's projections of the states", "program": "our DFT code", "known_error": "In our tests on 61 crystals, our DFT code and VASP agreed within 0.05 eV on a centre and 1 point on a share nine times in ten, but another choice of orbitals often changes a share by 10 to 60% of itself, and typically moves a centre by 0.1 eV, or by 0.3 for an early metal's d and 0.7 for a metal's p."}, "notes": ["Our DFT code projects the states on free atoms' orbitals, made orthogonal by Löwdin's method, and our own script averages over energy, so counts and shares are approximate.", "A shell's centre is the mean energy of the middle 80% of its filled states, over all its element's atoms, and its marks are the means around their 10% and 90% points. Its count includes its share of the bonds, so a formally empty shell has one too.", "Energies are from the Fermi level, and states are counted down to −12 eV, or −17 for La 5d, Bi 6s, Bi 6p, Sb 5s, Sb 5p and Se 4p. A shell may have gaps between its marks, so its centre is a mean and needn't be a level. Weight in a distant band can pull a mark far out, and the centre too.", "Densities of states are of both spins, and are converged to about 5%, except beside narrow peaks and in dips. Those at the Fermi level are averaged over about 0.1 eV, so beside a steep edge they take in its tail.", "The rest of the states lies in shells that aren't named, such as most elements' outer s, or in no orbital, as between the atoms. Most metals' empty p shells aren't projected on, so their neighbours' counts and shares take in part of that weight.", "The d shell of La is wide enough to take in part of the neighbours' states, so its weight in the filled states and at the Fermi level can be too high.", "The f shell of La is empty in the free atom, so its count is mixed in from other states, and its weight in the filled states and at the Fermi level depends much on the projection.", "These states are calculated without spin–orbit coupling, which would split Bi 6p, Sb 5p and Se 4p."], "values": {"filled_shells": {"La 5d": {"electrons_per_atom": 2.0, "centre_eV": null, "lower_mark_eV": null, "upper_mark_eV": -0.9}, "La 4f": {"electrons_per_atom": 0.2, "centre_eV": -1.86, "lower_mark_eV": -4.3, "upper_mark_eV": -0.5}, "Bi 6s": {"electrons_per_atom": 1.6, "centre_eV": -10.72, "lower_mark_eV": -10.9, "upper_mark_eV": -10.5}, "Bi 6p": {"electrons_per_atom": 3.7, "centre_eV": -2.17, "lower_mark_eV": -3.2, "upper_mark_eV": -1.4}, "Sb 5s": {"electrons_per_atom": 1.5, "centre_eV": -9.19, "lower_mark_eV": -9.3, "upper_mark_eV": -9.0}, "Sb 5p": {"electrons_per_atom": 3.7, "centre_eV": -2.41, "lower_mark_eV": -3.2, "upper_mark_eV": -1.5}, "Se 4p": {"electrons_per_atom": 4.6, "centre_eV": -4.13, "lower_mark_eV": -4.5, "upper_mark_eV": -3.1}}, "states_at_the_fermi_level_per_eV_per_atom": 0.31, "mean_states_per_eV_per_atom_in_ranges_from_the_fermi_level": {"−1.5 to 0 eV": 0.24, "−0.3 to 0 eV": 0.25, "0 to 0.3 eV": 0.44, "0 to 1.5 eV": 1.07}, "shares_at_the_fermi_level_percent": {"La 5d": 73, "La 4f": 12, "Bi 6p": 6, "Sb 5p": 3, "Se 4p": 2, "the rest": 4}, "states_at_the_fermi_level_per_eV_per_atom_of_its_element": {"La 5d": 0.45, "La 4f": 0.074, "Bi 6s": 0.001, "Bi 6p": 0.079, "Sb 5s": 0.002, "Sb 5p": 0.071, "Se 4p": 0.038}}, "structure": {"cell": {"a": 7.921, "b": 4.582, "c": 7.922, "beta": 109.5}, "sites": [["La", "2m", 0.251, 0, 0.7428], ["La", "2n", 0.2555, 0.5, 0.2587], ["Bi", "1a", 0, 0, 0], ["Bi", "1e", 0.5, 0.5, 0], ["Sb", "1f", 0, 0.5, 0.5], ["Se", "1g", 0.5, 0, 0.5]], "relaxed_in": "r²SCAN+rVV10", "starting_structure": "a calculated one from the Alexandria database"}, "ground_state": {"method": "r²SCAN+rVV10", "program": "our DFT code", "energy_above_hull_meV_per_atom": 10, "magnetic_order": "none"}, "notes_on_the_results": {"notes": ["Part of La 5d lies far down, among the s bands, which pull its lower mark down to −7.7 eV, and can pull its centre too, which comes out at −2.65 eV, so neither is given as a value.", "Within 1.5 eV of the Fermi level the density of states, per eV and atom and averaged over about 0.1 eV, is highest (6.38) at the upper end of that range. Within 1.5 eV of the Fermi level it is lowest (0.040) at −0.80 eV."]}, "run_times": {"this_property": ["Our DFT code, r²SCAN+rVV10 single point with density of states (8 atoms, 200 k-points, 1,134-point k-mesh for the density of states): 51 s on 16 vCPUs (AMD EPYC)."]}}